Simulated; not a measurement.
{"formula": "Ca2MnVO6", "space_group": "P2_1/m", "property": "electric field gradients and quadrupole couplings", "method": {"name": "r²SCAN+U (U = 1.7 eV on Mn and 1 eV on V)", "program": "dft", "known_error": "In our tests on 74 crystals, none a known magnet or with a U, 83 quadrupole couplings lay typically 10% from the measured ones, but small ones can be far off, and in four salts with nearly degenerate d orbitals Fe's Mössbauer splittings were mostly 1.6 to 3 times too large."}, "notes": ["The gradients are for atoms at rest. Vzz is the tensor's principal value of largest size. A coupling is the size of eQVzz/h, for the isotope's tabulated quadrupole moment Q (Stone, IAEA, INDC(NDS)-0833, 2021). A site's number counts its element's sites in the structure's order.", "The gradients are those of the magnetic state, whose order, uneven filling of the orbitals or slight distortion can give a site a gradient or an asymmetry that the structure's symmetry forbids. Where it makes a site's atoms differ, the largest is given. An NQR line leaves out the hyperfine field of that order, which would split it.", "The remaining notes are on the crystal's structure and ground state.", "In our tests on oxides, the gap in r²SCAN with a U missed measured ones by 0.5 eV on average, and was about as often too wide as too narrow.", "r²SCAN+U can choose the wrong magnetic order, or give one to a crystal that really has none."], "caution": "The crystal's structure or ground state is in some doubt; see the notes after the results.", "structure": {"cell": {"a": 5.352, "b": 7.405, "c": 5.499, "beta": 93.03}, "sites": [["Ca", "2e", 0.0052, 0.25, 0.4448], ["Ca", "2e", 0.4903, 0.25, 0.9519], ["Mn", "2a", 0, 0, 0], ["V", "2d", 0.5, 0, 0.5], ["O", "2e", 0.5794, 0.25, 0.5197], ["O", "2e", 0.9226, 0.25, 0.0143], ["O", "4f", 0.2293, 0.0395, 0.6846], ["O", "4f", 0.2985, 0.041, 0.2118]], "relaxed_in": "r²SCAN+U (U = 1.7 eV on Mn and 1 eV on V)", "starting_structure": "a guess, made by putting other elements into a known structure and scaling its cell"}, "values": {"sites": {"Ca1": {"Vzz_1e21_V_per_m2": -2.13, "asymmetry": 0.73, "isotope": "43Ca", "quadrupole_coupling_size_MHz": 2.11, "highest_NQR_line_MHz": 0.426}, "Ca2": {"Vzz_1e21_V_per_m2": -1.99, "asymmetry": 0.43, "isotope": "43Ca", "quadrupole_coupling_size_MHz": 1.97, "highest_NQR_line_MHz": 0.414}, "Mn": {"Vzz_1e21_V_per_m2": -2.67, "asymmetry": 0.15, "isotope": "55Mn", "quadrupole_coupling_size_MHz": 21.3, "highest_NQR_line_MHz": 6.36}, "V": {"Vzz_1e21_V_per_m2": -6.06, "asymmetry": 0.29, "Vzz_axis": "towards a neighbouring O", "isotope": "51V", "quadrupole_coupling_size_MHz": 7.62, "highest_NQR_line_MHz": 1.62}, "O1": {"Vzz_1e21_V_per_m2": 5.02, "asymmetry": 0.33, "isotope": "17O", "quadrupole_coupling_size_MHz": 3.11, "highest_NQR_line_MHz": 0.913}, "O2": {"Vzz_1e21_V_per_m2": 8.06, "asymmetry": 0.25, "isotope": "17O", "quadrupole_coupling_size_MHz": 4.99, "highest_NQR_line_MHz": 1.48}, "O3": {"Vzz_1e21_V_per_m2": 2.47, "asymmetry": 0.7, "isotope": "17O", "quadrupole_coupling_size_MHz": 1.53, "highest_NQR_line_MHz": 0.424}, "O4": {"Vzz_1e21_V_per_m2": 5.8, "asymmetry": 0.19, "isotope": "17O", "quadrupole_coupling_size_MHz": 3.59, "highest_NQR_line_MHz": 1.07}}}, "ground_state": {"method": "r²SCAN+U", "program": "dft", "energy_above_hull_meV_per_atom": 65, "magnetic_order": "antiferromagnetic"}, "notes_on_the_results": {"notes": ["By Löwdin's projections, V's d orbitals hold 3.14 electrons, and dxy + dx²−y² − (dxz + dyz)/2 − dz² is −0.09, with z along the axis of Vzz. These counts move charge from anions to cations, so they compare only between sites with like neighbours, and to about 0.03 electron. A positive imbalance makes Vzz more positive, but uneven p orbitals, which aren't counted, often outweigh it.", "The remaining notes are on the crystal's structure and ground state.", "The electrons with a U may settle in several states, and this is the lowest that a search found in this cell."]}, "run_times": {"this_property": ["r²SCAN+U single point with electric field gradients (40 atoms, 96 k-points, spin-polarised): 87 s on 16 vCPUs (AMD EPYC).", "r²SCAN+U single point (40 atoms, 96 k-points, spin-polarised): 78 s on 16 vCPUs (AMD EPYC).", "Together these used 44 vCPU-minutes."]}}